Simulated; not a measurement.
{"fragment": "SiI2CH2CHCH2", "formula": "SiC3H5I2", "face": "MnP-type RhSi(011)", "about": "Part of a network of reactions for the thermal atomic layer deposition of RhSi on itself. The slab was cut from the crystal at rev-vdW-DF2's lattice (a = 5.570, b = 3.107, c = 6.393 Å), and is 7.0 Å thick, with its lowest 50% of atoms held and Si outermost. In rev-vdW-DF2 it had the lowest surface energy of 38 endings of 9 low-index faces that aren't polar, each in its smallest cell, at chemical potentials midway between those of the film's equilibria with its two neighbouring solids. In rev-vdW-DF2's tests of this slab with Cl, CO and an adatom, a finer k-mesh than the energies' moved an energy of adsorption by up to 0.02 eV (1.2%), and more held layers by 0.05 eV (3.8%), where the percentages are of those energies' mean size. The film is taken to be this form of the crystal, though it may grow in another, or be amorphous.", "method": "Plane-wave PAW DFT. rev-vdW-DF2 made the structures and vibrations, from starts that learned potentials proposed, and r²SCAN+rVV10, optB88-vdW and RPBE are single points on those structures. optB88-vdW is close kin to rev-vdW-DF2, so their agreement shows little, and RPBE has no dispersion, so it binds large fragments too weakly. A star marks what is adsorbed. Each fragment is alone in its cell on a clean face, where a film that grows is crowded and rough. Energies are electronic, with no zero-point energy unless they say so. The slab is Rh48Si48, with its lowest 48 atoms held, in a cell of 1.58 nm² by 25 Å, with a dipole correction. Its k-mesh is 2×2 shifted for structures and 2×2 shifted for energies, which are extrapolated from a Gaussian smearing of 0.2 eV. Each energy had a search for lower electronic states. rev-vdW-DF2's also tested for a magnet, and the other methods have spin only where it found one. Free molecules and solids were relaxed in rev-vdW-DF2 too, in cells and meshes of their own, and each method has one cutoff for them and the slab. Atoms count as bonded within 1.22 times the sum of their covalent radii plus 0.1 Å, and hollows of different stacking aren't told apart. Wavenumbers are with the slab held still, so by the reduced mass the stretch of a bond to one of its atoms is too low, by up to about half where that atom is much the lighter.", "search": "The learned potential PET-MAD relaxed 112 starts, which were made by docking it at random sites. It then tried 96 changes to the lowest. Another learned potential relaxed 144 more starts. DFT relaxed 5 of the proposed structures.", "known_errors": ["Against 9 binding energies of H, O and small molecules on Ru, Rh and Ir, derived from measurements, the mean absolute error was 0.33 eV (29% of the mean size) in rev-vdW-DF2, 0.49 (43%) in r²SCAN+rVV10, 0.33 (29%) in optB88-vdW and 0.29 (25%) in RPBE. In rev-vdW-DF2, all of them were too strong. RPBE's error is mostly that of NH₃ and two alkanes, which it binds too weakly or not at all. In rev-vdW-DF2, 7 differences between them of over 0.2 eV (0.61 on average) were 25% off, and 100% had the right sign. So rev-vdW-DF2 missed our pass mark (0.2 eV and 25%, with differences under 50% off and 85% right in sign). Trends between faces are barely tested. No measured case had a halogen, a precursor or a large ligand, or was on Mo or a compound.", "A random 75 early fragments were searched again, about three times as hard and from another seed. In rev-vdW-DF2 that found a state over 0.1 eV lower (3% of a mean formation energy) in 6 of them, by at most 0.8 eV. The larger ones among them had had about 50 to 65 starts on PET-MAD, where later ones have 112."], "first_starts_that_became_something_else_on_PET-MAD": {"SiICH2CHCH2* + I*": 30, "SiCH2CHCH2* + 2 I*": 1, "cyclo[CH(CH2)CH2SiI2]*": 1}, "formation_energy_eV": {"reaction": "3 CH4(g) + SiH4(g) + 2 HI(g) → SiI2CH2CHCH2* + 6.5 H2(g)", "rev-vdW-DF2": -0.85, "r²SCAN+rVV10": -0.73, "optB88-vdW": -0.88, "RPBE": 1.31, "range": "2.19 eV, 232% of their mean size (0.15 eV without RPBE)", "signs": "differ, but only by RPBE's"}, "in_rev-vdW-DF2": {"bonded": "C to 1 Si (×2); Si to 2 Rh; I to 1 Si; I to 1 Rh", "bonds_to_the_slab_Å": {"C1–Si(s)": [1.96], "C4–Si(s)": [1.98], "Si9–Rh(s)": [2.32, 2.57], "I10–Si(s)": [2.71], "I11–Rh(s)": [3.04]}, "own_bonds_Å": {"C1–C4": 1.57, "C4–C6": 1.55, "C6–Si9": 1.92, "Si9–I10": 2.72, "Si9–I11": 2.66}, "bader_charge_e": -0.98, "bader_charges_e": {"C1": -0.6, "C4": -0.54, "C6": -0.66, "Si9": 1.45, "I10": -0.38, "I11": -0.34}, "work_function_eV": {"clean": 4.84, "with_it": 4.6}, "d_band_centre_of_the_bonded_atoms_when_clean_eV": -2.06, "largest_move_of_a_slab_atom_Å": 0.42, "poses_and_their_eV_above_it_on_the_structures_mesh": [["C to 1 Si (×2); Si to 2 Rh; I to 1 Si; I to 1 Rh", 0.0], ["C to 1 Rh; C to 1 Si; Si to 2 Rh; I to 1 Rh (×2)", 0.11], ["C to 1 Rh; C to 1 Si; Si to 1 Rh and 1 Si; I to 1 Si (×2)", 0.39]], "structure_Å": "C1 0.00 0.00 2.06; H2 -0.52 0.76 2.67; H3 0.97 -0.19 2.56; C4 -0.85 -1.32 2.02; H5 -0.47 -2.02 2.78; C6 -2.35 -1.06 2.30; H7 -2.56 -1.07 3.39; H8 -2.63 -0.05 1.93; Si9 -3.62 -2.18 1.40; I10 -3.38 -4.54 2.74; I11 -5.78 -1.57 2.83; Si(s) 0.48 0.73 0.30; Si(s) -0.69 -2.20 0.25; Rh(s) -3.01 -2.76 -0.76; Rh(s) -5.56 -1.66 -0.20; Si(s) -3.25 -5.05 0.09"}, "doubts": ["Some of these results are doubtful; see the notes after them."], "notes_on_the_results": {"doubts": ["In DFT 2 of its 5 starts didn't stay whole, and the lowest of those became SiICH2CHCH2* + I*, so this minimum may be a high and short-lived one, whose energy is no guide to how strongly the face binds it."]}, "run_times": ["a search for a fragment's poses with the learned potential PET-MAD (107 atoms): 582 s on 16 vCPUs (AMD EPYC).", "relaxations with a learned potential, and not DFT (107 atoms): 26 s on one shared H100.", "rev-vdW-DF2 relaxation of a slab, 6 runs (96 to 107 atoms): 34 to 497 s each on 16 vCPUs (AMD EPYC, Intel Xeon).", "rev-vdW-DF2 single point on a slab, with a search for lower electronic states, 3 runs (96 to 107 atoms): 30 to 284 s each on 16 vCPUs (AMD EPYC).", "r²SCAN+rVV10 single point on a slab, with a search for lower electronic states, 2 runs (96 to 107 atoms): 138 to 207 s each on 16 vCPUs (AMD EPYC).", "optB88-vdW single point on a slab, with a search for lower electronic states, 2 runs (96 to 107 atoms): 26 to 46 s each on 16 vCPUs (AMD EPYC).", "RPBE single point on a slab, with a search for lower electronic states, 2 runs (96 to 107 atoms): 19 to 38 s each on 16 vCPUs (AMD EPYC).", "rev-vdW-DF2 force constants of an adsorbate by finite differences in the DFT code, 2 runs (107 atoms): 753 to 774 s each on 16 vCPUs (AMD EPYC)."]}